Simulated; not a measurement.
{"film": "amorphous In–Ga–Zn oxide (In:Ga:Zn = 4:2:3)", "defect": "one added Cl", "series": "Added Cl atoms in amorphous In–Ga–Zn oxide (In:Ga:Zn = 4:2:3), from site to site", "method": "Plane-wave PAW DFT in our DFT code, at the one k-point (¼, ¼, ¼) and at the film's own fixed lattice. r²SCAN found the structures, with the middle of a smooth cutoff at 330 eV in the searches and then at 540 eV. HSE06, DD-PBE0 and HISS are single points at those structures, at 510 eV. DD-PBE0 has 1/ε∞ = 0.267 of exact exchange, by the film's calculated ε∞, and HISS is a double range-separated hybrid. An even number of electrons was relaxed without spin, and then tested for a lower magnetic state in r²SCAN, but not in the hybrids. \"HSE06, relaxed\" is no single point, but has each structure converged again in HSE06. At each charge DFT relaxed starting structures about the site. Where a first round of those gave a form of the wanted sort, with an even number of electrons, a learned potential proposed more. The lowest form of that sort was taken, which needn't be the lowest in the cell. Where hops were searched, it then settled, step by step, into any lower minimum that it reaches with its charge kept, either over less than 0.2 eV or, if that minimum is no hop away, by a way no higher than its lowest hop. The film wasn't annealed about it. Only the ion Cl⁻ was searched, between the film's atoms or in the place of an O that it pushes out. The first starts lay within about 3.5 Å of the chosen O, and were followed wherever they relaxed to. A formation energy has the Fermi level at the same method's conduction edge, counts Cl from ½Cl₂ at rest, and has Kumagai and Oba's correction for a charge's images. The edges are from a 2×2×2 mesh through Γ. Electrons that spread over more than a quarter of the atoms are the band's, and give no value. Atoms' charges and spins, lengths and harmonic wavenumbers are r²SCAN's, the last with all but the defect's own atoms held. A free energy adds the ideal gases, those atoms' modes and an O₂'s spin states, less the chosen O's three modes for each O of the film that those atoms include or replace, and no other change in the film's vibrations or edges. To see whether the glass itself had relaxed, each of r²SCAN's forms was undone and relaxed, which can miss a gain. A form one hop away wasn't, and may include one. It's the end of a hop that was recorded, and others may end lower. In, Ga and Zn count as bonded to O, F or N within 2.65, 2.35 and 2.5 Å, and to Cl within 0.35 more. Two anions are bonded within 2.1 Å, or 2.3 with Cl. A metal's count of O leaves out an added O₂. Its bond to O is broken or made if it passes that length by 0.15 Å on both sides. Coordinates are in Å from the middle of the defect's anions, or from the O that has most of a lone hole, as are a form's distances to the chosen site and to other forms. The film's change leaves out any atom that is added or taken out, with its bonds.", "film's_making": "The film is modelled by 6 cubic, periodic and stoichiometric cells of 168 atoms, with no surface and no hydrogen of their own. A learned potential cooled each from a melt, at 10 K/ps from 1,900 to 700 K, at no pressure. 2 more of this film's cells were dropped for beginning to crystallise. r²SCAN relaxed the cells to zero pressure, though a cube keeps a shear stress of about 1 GPa, and aged them: it put a vacancy (neutral, and +2) or a proton at each O, or a hydride beside each metal atom, relaxed, undid that and relaxed again, and kept any form that was over 0.04 eV lower with no O–O or metal–metal bond. A wider search can still find lower ones. A sputtered or ALD film isn't made so, and its structure may differ.", "known_errors": "At 30 sites of ten such defects in three compositions, r²SCAN's search was repeated with up to twice the starts and other random shakes. Of their 55 forms, 51 kept their energy within 0.05 eV. The other four differed by 0.3 to 0.5 eV (20 to 35% of r²SCAN's mean gap), two each way, so a search can miss a lower form. In cells four times as large, relaxed again in r²SCAN at the lower cutoff and with no new search, 55 formation energies moved by 0.13 eV, and 39 levels by 0.12 (root mean squares; both about 9% of that gap). Those of charged added O, of two holes and of two trapped electrons moved by up to 0.5. At the same structures, 16 r²SCAN levels differed in VASP by 0.04 eV, and 47 formation energies by 0.08 (root mean squares; 3 and 6% of that gap).", "lab_check": "No energy or level of this defect in an amorphous film was compared with a measurement, so those and their trends with composition are unchecked. In crystals, the enthalpies of making ZnCl₂, GaCl₃ and InCl₃ from their metals' oxides and Cl₂, with O₂ given off, were compared with measured ones, at 298 K and with r²SCAN's harmonic modes. HSE06's were 0.06 eV off for each Cl (a root mean square; 25% of these small enthalpies), within our bar of 0.2 eV, r²SCAN's 28%, DD-PBE0's 24% and HISS's 9%. HSE06's changes between metals were off by 12% of the measured changes, within our bar of 50%. None has dispersion, which would lower these open crystals, so errors may cancel there. HSE06's gap of amorphous InGaZnO₄ is 21% under measured ones, and DD-PBE0's and HISS's are 8 to 9% over.", "cell": {"atoms": "In32 Ga16 Zn24 O96", "side_Å": 12.96, "film's_density_g/cm³": 6.04}, "site": "cell 4, site 127, an O that was chosen at random, apart from its cell's others", "cell's_gap_eV": {"r²SCAN": 1.03, "HSE06": 2.09, "DD-PBE0": 2.94, "HISS": 3.02, "HSE06, relaxed": 2.14}, "calculated_static_permittivity_in_the_correction": 13.1, "charges": [{"charge": "−1", "starting_structures": "45", "it_is": "a chloride ion", "its_anions": [{"atom": "Cl", "its_metals_(and_how_many_O_each_has)": "Zn at 2.25 Å (3 O), In at 2.73 Å (5 O), Zn at 2.74 Å (4 O)", "Bader_charge_e": -0.67}], "from_the_chosen_site_Å": 4.36, "film's_change": {"furthest_move": "O by 1.21 Å", "move_over_0.5_Å": "2 O and 1 Zn", "bonds_broken": "1 Zn–O"}, "atoms_within_3.5_Å_xyz": "Cl 0.00 0.00 0.00; Zn -2.04 -0.24 0.94; In 2.26 -1.53 -0.08; Zn -1.05 2.31 -1.02; O -2.61 1.12 -0.42; O 0.07 2.85 0.50; O 1.86 -0.91 -2.02; O 0.71 -2.88 0.30; Zn -2.20 0.00 -2.04; O 2.93 0.10 1.04; Zn -0.43 -3.00 -1.18; O -1.67 0.39 2.82; O -1.96 -1.91 -1.92; In -0.54 2.25 2.53", "its_own_atoms'_wavenumbers_cm⁻¹": [303, 193, 102], "formation_energy_eV": {"r²SCAN": -0.33, "HSE06": -0.26, "DD-PBE0": -0.68, "HISS": -0.94, "HSE06, relaxed": -0.31}, "of_which_the_images'_correction_in_r²SCAN_eV": 0.12, "to_add_for_a_free_energy_eV": {"against": "1 bar of Cl₂", "100 °C": 0.34}}], "note_on_the_runs": "A run of rough relaxations has up to four, with the time of all and the steps of the longest.", "run_times": ["rough r²SCAN relaxations of a search, in our DFT code, 13 runs (168 to 169 atoms): 101 to 2,427 s each on 4 vCPUs (AMD EPYC, Intel Xeon).", "relaxations with a learned potential, and not DFT (169 atoms): 8 s on one shared H100.", "r²SCAN relaxation and single point, in our DFT code (169 atoms): 304 s on 8 vCPUs (Intel Xeon).", "single points in HSE06, DD-PBE0, HISS, with the search for lower states, in our DFT code (169 atoms): 43 s on one H100.", "HSE06 relaxation and single point, in our DFT code (169 atoms): 31 s on one H100.", "r²SCAN force constants by finite differences, in our DFT code, 2 runs (168 to 169 atoms): 182 to 205 s each on 8 vCPUs (AMD EPYC).", "the molecule Cl₂ in each method, with its modes, in our DFT code (2 atoms): 168 s on 8 vCPUs (AMD EPYC).", "rough r²SCAN relaxations of a search, in our DFT code (168 atoms): 78 s on 8 vCPUs (AMD EPYC).", "r²SCAN relaxation and single point, in our DFT code (168 atoms): 13 s on one H200.", "single points in HSE06, DD-PBE0, HISS, with the search for lower states, in our DFT code (168 atoms): 37 s on one H200.", "HSE06 relaxation and single point, in our DFT code (168 atoms): 28 s on one H200.", "single points in r²SCAN, HSE06, DD-PBE0, HISS, with the search for lower states, in our DFT code (168 atoms): 120 s on one H200.", "single points in HSE06, with the search for lower states, in our DFT code (168 atoms): 39 s on one H200."]}